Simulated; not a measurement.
{"material": "TiH₂ on 3C-SiC(110)", "family": "contacts to silicon carbide", "design": {"semiconductor": "3C-SiC", "face": "(110)", "contact": "TiH2"}, "name": "TiH₂ on 3C-SiC(110)", "semiconductor": "3C-SiC", "semiconductor_face": "(110)", "contact": "TiH2", "contact_structure": "relaxed from COD 2310984", "contact_space_group": "I4/mmm", "spin": "none, so any magnetic order is left out", "terminating_element": null, "segregated_element": null, "method": "Periodic cells of alternating semiconductor and contact, each with two interfaces and its own orientation of the contact, which takes the strain. The learned potential PET-MAD chose each cell's endings and arrangement. Our DFT code then relaxed all but the semiconductor's middle in r²SCAN (PAW, 480 eV). A barrier joins r²SCAN's Fermi level to the bulk's HSE06 band edges through the electrostatic potential in that middle, with spin–orbit coupling in the valence edge. It and the interface energy are means of the cell's two interfaces. The interface energy is against the bulk semiconductor and the strained contact, whose strain energy is the learned potential's, at the chemical potentials given, which are in the middle of any range that is left free, and against the pure element for any added atoms. That with no reservoir has each cell at the potentials that favour it least, of those that the two crystals allow. A relaxation has settled once its forces are under 0.12 eV/Å and the next step promises under 0.03 eV, or once they are under 0.35 eV/Å and two steps have gained under 0.03 eV.", "check_against_measurements": {"summary": "This method failed its comparison with measurements on such contacts. Against 8 published barriers of cleanly laid or reacted contacts on bare 6H-SiC, it was 0.39 eV off (root mean square), and 0.18 eV too high on average. Seven more, on oxygen-covered 3C-SiC, were 0.71 eV too low. Over all 15, the difference between two contacts was 0.51 eV off, which is worse than the 0.41 eV of predicting none, and had the right sign in only 12 of 23 pairs that differ by 0.2 eV or more. Most compounds, and interface energies, are unchecked. The calculated gaps are 0.11 to 0.14 eV under the measured ones in Hara's thesis (Kyoto University). So these values are this method's, and aren't known to be a real contact's.", "properties": {}}, "notes": ["every interface is clean and at 0 K; the search lets the outer 3 to 4 Å of each crystal mix, which for a reactive metal can take up most or all of the contact, as that may be only 11 Å thick", "the search is short and can miss the lowest arrangement, and the barriers have no image lowering or band bending", "the k-mesh is shifted to leave out the zone's centre, so states at a band's very edge aren't sampled; a negative barrier means that the Fermi level lies in the band, and its size is rough", "VASP supplied the band edges' small steps from the k-mesh to the true extrema, and the spin–orbit shift"], "caution": "Some of these results are doubtful; see the notes after them.", "electron_barrier_eV": 0.09, "hole_barrier_eV": 2.13, "hse06_band_gap_eV": 2.22, "interface_energy_J_per_m2": 1.78, "interface_energy_with_no_reservoir_J_per_m2": 2.63, "values_are": "means over the cells", "cells_without_a_result": 0, "barrier_standard_error_eV": 0.19, "barrier_standard_error_is": "from the 0.27 eV by which such a contact's cells usually scatter", "chemical_potentials_against_the_elements_eV": {"Si": -0.36, "C": -0.36, "Ti": -0.82, "H": -0.41}, "cells": [{"contact_face": "(112)", "contact_strains_percent": [0.1, -3.6], "area_angstrom2": 26.8, "formula": "C26H28Si25Ti17", "electron_barrier_eV": 0.08, "hole_barrier_eV": 2.14, "interface_energy_J_per_m2": 1.78, "rough_electron_barriers_at_the_semiconductors_upper_and_lower_faces_from_the_field_in_its_middle_eV": [-0.15, 0.31], "k_mesh": [6, 6, 1], "largest_force_eV_per_angstrom": 0.033, "relaxation_settled": true, "thickest_mixed_layer_angstrom": 0.0, "contact_atoms": 45, "contact_atoms_over_3.6_angstrom_from_the_semiconductors": 30, "structure_from_the_learned_potential": {"lattice_angstrom": [[3.079, 4.354, 0.0], [-3.079, 4.354, 0.0], [0.062, 4.08, 32.437]], "species": ["Ti", "H", "H", "H", "H", "Ti", "H", "H", "H", "H", "Ti", "Ti", "Ti", "Ti", "C", "C", "Si", "C", "C", "Si", "Si", "Si", "C", "C", "Si", "Si", "C", "Si", "C", "Si", "C", "Si", "C", "Si", "C", "Si", "C", "Si", "C", "Si", "C", "Si", "C", "Si", "C", "Si", "C", "Si", "C", "Si", "C", "Si", "C", "Si", "C", "Si", "C", "C", "Si", "Si", "C", "Si", "Si", "C", "C", "Ti", "Ti", "Ti", "H", "H", "H", "H", "Ti", "H", "H", "H", "H", "Ti", "Ti", "Ti", "H", "H", "H", "H", "Ti", "Ti", "H", "H", "H", "H", "Ti", "Ti", "H", "H", "H", "H"], "cartesian_positions_angstrom": [[-0.008, 6.884, -13.834], [-1.553, 3.658, -13.778], [1.536, 3.66, -13.778], [1.545, 5.781, -13.779], [-1.562, 5.78, -13.778], [-0.008, 2.572, -13.76], [0.001, 5.717, -12.364], [-0.003, 7.879, -12.288], [0.001, 3.726, -12.196], [0.002, 1.581, -12.176], [1.614, 4.759, -12.137], [-1.613, 4.756, -12.135], [0.003, 6.663, -10.806], [0.004, 2.872, -10.536], [-1.627, 5.683, -10.091], [1.632, 5.682, -10.09], [0.003, 0.214, -9.895], [0.001, 7.648, -8.472], [-0.0, 3.223, -8.447], [1.543, 2.194, -8.422], [-1.543, 2.192, -8.422], [0.0, 4.327, -6.964], [-1.524, 5.428, -6.927], [1.524, 5.428, -6.926], [0.0, 0.015, -6.914], [-1.54, 6.53, -5.382], [-0.001, 7.62, -5.394], [-1.539, 2.177, -5.381], [0.0, 3.264, -5.394], [-3.079, 4.354, -3.848], [-1.539, 5.442, -3.848], [0.0, 4.354, -3.848], [1.539, 5.442, -3.848], [-1.539, 6.531, -2.309], [0.0, 7.619, -2.309], [-1.539, 2.177, -2.309], [0.0, 3.265, -2.309], [-3.079, 4.354, -0.77], [-1.539, 5.442, -0.77], [0.0, 4.354, -0.77], [1.539, 5.442, -0.77], [-1.539, 6.531, 0.77], [0.0, 7.619, 0.77], [-1.539, 2.177, 0.77], [0.0, 3.265, 0.77], [-3.079, 4.354, 2.309], [-1.539, 5.442, 2.309], [0.0, 4.354, 2.309], [1.539, 5.442, 2.309], [-1.539, 6.531, 3.848], [0.0, 7.619, 3.848], [-1.539, 2.177, 3.848], [0.0, 3.265, 3.848], [-3.078, 4.347, 5.369], [-1.548, 5.435, 5.397], [0.0, 4.355, 5.392], [1.548, 5.436, 5.397], [-0.0, 7.568, 6.88], [1.535, 2.172, 6.923], [-1.536, 2.173, 6.924], [0.0, 3.275, 6.978], [-0.001, 4.569, 8.411], [-0.004, 8.582, 8.422], [-1.602, 5.477, 8.472], [1.598, 5.482, 8.474], [0.006, 2.302, 9.349], [1.565, 4.483, 10.602], [-1.571, 4.48, 10.605], [-0.0, 5.542, 10.755], [-0.003, 1.202, 10.814], [-0.002, 7.744, 10.838], [0.002, 3.376, 10.854], [0.002, 6.632, 12.288], [-1.541, 5.502, 12.282], [1.546, 5.502, 12.282], [-1.53, 3.39, 12.3], [1.535, 3.39, 12.299], [0.002, 2.283, 12.331], [1.551, 4.449, 13.875], [-1.527, 4.448, 13.875], [0.014, 5.553, 13.892], [0.013, 7.693, 13.893], [0.014, 1.193, 13.902], [0.014, 3.35, 13.904], [0.027, 6.623, 15.481], [0.028, 2.271, 15.47], [-1.51, 5.514, 15.476], [1.566, 5.514, 15.476], [-1.512, 3.379, 15.476], [1.569, 3.379, 15.475], [-1.496, 4.448, 17.072], [1.578, 4.448, 17.072], [0.042, 7.694, 17.068], [0.042, 3.348, 17.047], [0.042, 5.566, 17.079], [0.042, 1.186, 17.036]]}, "structure_relaxed_in_r2scan": {"lattice_angstrom": [[3.079, 4.354, 0.0], [-3.079, 4.354, 0.0], [0.066, 4.097, 32.441]], "species": ["Ti", "H", "H", "H", "H", "Ti", "H", "H", "H", "H", "Ti", "Ti", "Ti", "Ti", "C", "C", "Si", "C", "C", "Si", "Si", "Si", "C", "C", "Si", "Si", "C", "Si", "C", "Si", "C", "Si", "C", "Si", "C", "Si", "C", "Si", "C", "Si", "C", "Si", "C", "Si", "C", "Si", "C", "Si", "C", "Si", "C", "Si", "C", "Si", "C", "Si", "C", "C", "Si", "Si", "C", "Si", "Si", "C", "C", "Ti", "Ti", "Ti", "H", "H", "H", "H", "Ti", "H", "H", "H", "H", "Ti", "Ti", "Ti", "H", "H", "H", "H", "Ti", "Ti", "H", "H", "H", "H", "Ti", "Ti", "H", "H", "H", "H"], "cartesian_positions_angstrom": [[-0.005, 6.889, -13.818], [-1.552, 3.655, -13.78], [1.538, 3.654, -13.78], [1.542, 5.781, -13.789], [-1.558, 5.781, -13.788], [-0.005, 2.557, -13.762], [-0.002, 5.731, -12.356], [-0.002, 7.892, -12.274], [-0.001, 3.718, -12.208], [-0.0, 1.59, -12.17], [1.615, 4.754, -12.103], [-1.615, 4.752, -12.102], [0.001, 6.671, -10.803], [0.0, 2.912, -10.543], [-1.632, 5.686, -10.078], [1.633, 5.685, -10.078], [0.0, 0.218, -9.906], [0.0, 7.649, -8.47], [0.0, 3.232, -8.435], [1.537, 2.202, -8.425], [-1.536, 2.202, -8.425], [0.0, 4.337, -6.961], [-1.524, 5.433, -6.922], [1.525, 5.434, -6.922], [0.0, 0.02, -6.919], [-1.54, 6.533, -5.386], [0.0, 7.622, -5.392], [-1.538, 2.179, -5.386], [0.0, 3.265, -5.389], [-3.079, 4.354, -3.848], [-1.539, 5.442, -3.848], [0.0, 4.354, -3.848], [1.539, 5.442, -3.848], [-1.539, 6.531, -2.309], [0.0, 7.619, -2.309], [-1.539, 2.177, -2.309], [0.0, 3.265, -2.309], [-3.079, 4.354, -0.77], [-1.539, 5.442, -0.77], [0.0, 4.354, -0.77], [1.539, 5.442, -0.77], [-1.539, 6.531, 0.77], [0.0, 7.619, 0.77], [-1.539, 2.177, 0.77], [0.0, 3.265, 0.77], [-3.079, 4.354, 2.309], [-1.539, 5.442, 2.309], [0.0, 4.354, 2.309], [1.539, 5.442, 2.309], [-1.539, 6.531, 3.848], [0.0, 7.619, 3.848], [-1.539, 2.177, 3.848], [0.0, 3.265, 3.848], [-3.079, 4.35, 5.376], [-1.547, 5.44, 5.393], [-0.0, 4.357, 5.398], [1.546, 5.44, 5.393], [-0.0, 7.576, 6.877], [1.54, 2.176, 6.932], [-1.541, 2.177, 6.932], [-0.0, 3.276, 6.974], [0.0, 4.561, 8.423], [-0.001, 8.558, 8.445], [-1.594, 5.468, 8.458], [1.594, 5.469, 8.458], [0.0, 2.298, 9.302], [1.573, 4.463, 10.559], [-1.574, 4.463, 10.559], [0.0, 5.547, 10.733], [-0.0, 1.196, 10.781], [0.0, 7.683, 10.762], [0.0, 3.358, 10.81], [0.0, 6.638, 12.268], [-1.531, 5.505, 12.272], [1.536, 5.505, 12.272], [-1.534, 3.386, 12.28], [1.538, 3.386, 12.28], [0.0, 2.268, 12.277], [1.544, 4.456, 13.863], [-1.527, 4.456, 13.863], [0.011, 5.552, 13.879], [0.011, 7.709, 13.88], [0.011, 1.193, 13.883], [0.011, 3.354, 13.873], [0.026, 6.63, 15.47], [0.027, 2.282, 15.467], [-1.512, 5.525, 15.47], [1.565, 5.525, 15.47], [-1.512, 3.385, 15.471], [1.566, 3.385, 15.471], [-1.49, 4.46, 17.076], [1.584, 4.461, 17.076], [0.045, 7.712, 17.068], [0.045, 3.362, 17.05], [0.045, 5.572, 17.076], [0.046, 1.194, 17.048]]}}, {"contact_face": "(100)", "contact_strains_percent": [4.3, -3.6], "area_angstrom2": 26.8, "formula": "C28H24Si27Ti15", "electron_barrier_eV": 0.1, "hole_barrier_eV": 2.13, "interface_energy_J_per_m2": 1.79, "rough_electron_barriers_at_the_semiconductors_upper_and_lower_faces_from_the_field_in_its_middle_eV": [0.29, -0.1], "k_mesh": [6, 6, 1], "largest_force_eV_per_angstrom": 0.043, "relaxation_settled": true, "thickest_mixed_layer_angstrom": 0.0, "contact_atoms": 39, "contact_atoms_over_3.6_angstrom_from_the_semiconductors": 24, "structure_from_the_learned_potential": {"lattice_angstrom": [[3.079, 4.354, 0.0], [-3.079, 4.354, 0.0], [0.004, -4.081, 32.379]], "species": ["Ti", "H", "H", "Ti", "H", "H", "H", "H", "H", "H", "Ti", "Ti", "Ti", "C", "C", "Si", "Si", "C", "Si", "Si", "C", "C", "C", "Si", "Si", "Si", "C", "Si", "C", "Si", "C", "Si", "C", "Si", "C", "Si", "C", "Si", "C", "Si", "C", "Si", "C", "Si", "C", "Si", "C", "Si", "C", "Si", "C", "Si", "C", "Si", "C", "Si", "C", "Si", "C", "C", "Si", "Si", "Si", "C", "C", "Si", "C", "C", "Ti", "Ti", "Ti", "Ti", "H", "H", "H", "H", "Ti", "H", "H", "H", "H", "Ti", "Ti", "Ti", "H", "H", "H", "H", "Ti", "Ti", "H", "H", "H", "H"], "cartesian_positions_angstrom": [[-0.002, 6.637, -13.867], [-1.55, 3.393, -13.832], [1.547, 3.391, -13.828], [-0.001, 2.284, -13.821], [1.535, 5.509, -13.813], [-1.537, 5.505, -13.817], [0.002, 3.392, -12.368], [0.002, 7.725, -12.386], [-0.0, 5.56, -12.347], [0.003, 1.193, -12.293], [1.512, 4.487, -12.144], [-1.511, 4.486, -12.142], [-0.001, 6.659, -10.879], [-1.477, 5.483, -10.011], [1.477, 5.482, -10.012], [0.001, 4.231, -9.96], [0.0, 0.221, -9.954], [0.0, 7.63, -8.523], [1.544, 2.174, -8.461], [-1.543, 2.174, -8.462], [0.0, 3.214, -8.42], [-1.53, 5.435, -6.936], [1.53, 5.435, -6.936], [-0.0, 0.004, -6.938], [0.0, 4.345, -6.906], [-1.538, 6.528, -5.381], [0.0, 7.619, -5.407], [-1.539, 2.175, -5.381], [0.001, 3.258, -5.385], [-3.079, 4.354, -3.848], [-1.539, 5.442, -3.848], [0.0, 4.354, -3.848], [1.539, 5.442, -3.848], [-1.539, 6.531, -2.309], [0.0, 7.619, -2.309], [-1.539, 2.177, -2.309], [0.0, 3.265, -2.309], [-3.079, 4.354, -0.77], [-1.539, 5.442, -0.77], [0.0, 4.354, -0.77], [1.539, 5.442, -0.77], [-1.539, 6.531, 0.77], [0.0, 7.619, 0.77], [-1.539, 2.177, 0.77], [0.0, 3.265, 0.77], [-3.079, 4.354, 2.309], [-1.539, 5.442, 2.309], [0.0, 4.354, 2.309], [1.539, 5.442, 2.309], [-1.539, 6.531, 3.848], [0.0, 7.619, 3.848], [-1.539, 2.177, 3.848], [0.0, 3.265, 3.848], [-3.078, 4.352, 5.382], [-1.539, 5.442, 5.394], [0.001, 4.352, 5.382], [1.54, 5.438, 5.394], [1.539, 2.192, 6.913], [0.015, 7.604, 6.925], [-0.016, 3.25, 6.925], [-1.54, 2.15, 6.964], [-0.004, 4.368, 8.422], [0.003, 0.015, 8.423], [1.539, 5.398, 8.446], [-1.539, 5.47, 8.471], [1.542, 2.39, 9.892], [0.089, 3.5, 10.088], [-0.088, 7.858, 10.091], [1.54, 5.048, 10.536], [-1.536, 4.486, 10.807], [-0.076, 6.931, 12.132], [0.073, 2.578, 12.134], [1.538, 3.758, 12.173], [1.537, 5.902, 12.197], [-1.542, 5.704, 12.292], [-1.542, 3.537, 12.365], [1.532, 4.747, 13.762], [-0.019, 7.956, 13.78], [0.008, 3.603, 13.78], [-0.001, 1.481, 13.781], [-0.01, 5.835, 13.783], [-1.545, 4.706, 13.835], [-0.007, 6.9, 15.368], [-0.003, 2.544, 15.364], [-1.543, 5.798, 15.393], [1.535, 5.79, 15.371], [-1.542, 3.638, 15.406], [1.535, 3.664, 15.361], [-1.539, 4.725, 16.98], [1.537, 4.723, 16.968], [-0.002, 7.971, 16.96], [0.0, 3.623, 16.941], [0.001, 5.828, 16.96], [-0.001, 1.468, 16.943]]}, "structure_relaxed_in_r2scan": {"lattice_angstrom": [[3.079, 4.354, 0.0], [-3.079, 4.354, 0.0], [0.005, -4.097, 32.378]], "species": ["Ti", "H", "H", "Ti", "H", "H", "H", "H", "H", "H", "Ti", "Ti", "Ti", "C", "C", "Si", "Si", "C", "Si", "Si", "C", "C", "C", "Si", "Si", "Si", "C", "Si", "C", "Si", "C", "Si", "C", "Si", "C", "Si", "C", "Si", "C", "Si", "C", "Si", "C", "Si", "C", "Si", "C", "Si", "C", "Si", "C", "Si", "C", "Si", "C", "Si", "C", "Si", "C", "C", "Si", "Si", "Si", "C", "C", "Si", "C", "C", "Ti", "Ti", "Ti", "Ti", "H", "H", "H", "H", "Ti", "H", "H", "H", "H", "Ti", "Ti", "Ti", "H", "H", "H", "H", "Ti", "Ti", "H", "H", "H", "H"], "cartesian_positions_angstrom": [[-0.002, 6.627, -13.814], [-1.545, 3.394, -13.815], [1.541, 3.391, -13.815], [-0.002, 2.292, -13.801], [1.543, 5.514, -13.806], [-1.547, 5.514, -13.808], [-0.0, 3.332, -12.294], [-0.0, 7.717, -12.347], [-0.001, 5.552, -12.318], [-0.001, 1.198, -12.268], [1.505, 4.468, -12.094], [-1.506, 4.467, -12.095], [0.0, 6.656, -10.84], [-1.484, 5.471, -9.997], [1.484, 5.47, -9.996], [-0.0, 4.207, -9.982], [-0.0, 0.21, -9.962], [-0.0, 7.63, -8.517], [1.538, 2.178, -8.471], [-1.538, 2.178, -8.471], [-0.0, 3.223, -8.415], [-1.531, 5.44, -6.933], [1.531, 5.44, -6.933], [-0.0, 0.007, -6.944], [0.0, 4.348, -6.913], [-1.54, 6.53, -5.388], [0.0, 7.62, -5.404], [-1.538, 2.176, -5.387], [0.0, 3.262, -5.381], [-3.079, 4.354, -3.848], [-1.539, 5.442, -3.848], [0.0, 4.354, -3.848], [1.539, 5.442, -3.848], [-1.539, 6.531, -2.309], [0.0, 7.619, -2.309], [-1.539, 2.177, -2.309], [0.0, 3.265, -2.309], [-3.079, 4.354, -0.77], [-1.539, 5.442, -0.77], [0.0, 4.354, -0.77], [1.539, 5.442, -0.77], [-1.539, 6.531, 0.77], [0.0, 7.619, 0.77], [-1.539, 2.177, 0.77], [0.0, 3.265, 0.77], [-3.079, 4.354, 2.309], [-1.539, 5.442, 2.309], [0.0, 4.354, 2.309], [1.539, 5.442, 2.309], [-1.539, 6.531, 3.848], [0.0, 7.619, 3.848], [-1.539, 2.177, 3.848], [0.0, 3.265, 3.848], [-3.079, 4.357, 5.385], [-1.539, 5.446, 5.393], [0.001, 4.357, 5.385], [1.539, 5.442, 5.389], [1.539, 2.198, 6.92], [0.014, 7.611, 6.922], [-0.015, 3.257, 6.922], [-1.54, 2.16, 6.961], [0.002, 4.379, 8.425], [-0.003, 0.025, 8.425], [1.539, 5.409, 8.435], [-1.54, 5.472, 8.47], [1.539, 2.395, 9.906], [0.093, 3.509, 10.079], [-0.094, 7.863, 10.078], [1.539, 5.091, 10.542], [-1.54, 4.494, 10.803], [-0.076, 6.932, 12.106], [0.075, 2.577, 12.104], [1.538, 3.768, 12.17], [1.538, 5.896, 12.208], [-1.54, 5.717, 12.275], [-1.54, 3.556, 12.357], [1.539, 4.737, 13.762], [-0.011, 7.962, 13.79], [0.009, 3.609, 13.79], [0.004, 1.482, 13.783], [-0.007, 5.834, 13.782], [-1.54, 4.717, 13.82], [-0.003, 6.9, 15.374], [0.002, 2.55, 15.37], [-1.54, 5.803, 15.392], [1.54, 5.801, 15.375], [-1.54, 3.631, 15.395], [1.54, 3.658, 15.367], [-1.534, 4.72, 16.983], [1.537, 4.719, 16.978], [-0.0, 7.974, 16.97], [0.003, 3.617, 16.974], [0.0, 5.815, 16.969], [0.002, 1.458, 16.962]]}}], "notes_on_the_results": {"notes": ["at electron barriers under 0.02 eV the Fermi level is inside r²SCAN's own conduction band, whose electrons may hold the barrier up", "the search could add or remove atoms at the chemical potentials given, as if from a reservoir, and the interface energy includes what that gained; had the two crystals been their only source, with pure elements left over, the same cells would give 2.63 J/m², or less if those elements reacted in turn", "the learned potential has this contact's own cell up to 6% from r²SCAN's, so its choice of cells, and the strain energy that the interface energy rests on, are less sure"]}, "run_times": ["structure search with the learned potential PET-MAD, 5 runs (94 to 209 atoms): 381 to 1,177 s each on 16 vCPUs (AMD EPYC, Intel Xeon).", "r²SCAN relaxation in our DFT code, 2 runs (94 to 96 atoms): 94 to 228 s each on 16 vCPUs (Intel Xeon).", "r²SCAN single point in our DFT code (96 atoms): 371 s on 16 vCPUs (Intel Xeon).", "r²SCAN single point in our DFT code (94 atoms): 99 s on 16 vCPUs (Intel Xeon)."]}